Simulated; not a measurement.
{"series": "Wet etching by peracetic acid, as an oxidant, with 3 further water molecules: Si(SiH₃)–H, with H or OH on the centre", "what_changes": "the number of OH groups on the centre", "about": "These values are gathered from the members' own records, and the series may have further members that aren't given here. A pair of members is compared in the methods that have both. The methods disagree on it if two put it in opposite orders, each by more than any stated margin, and it's otherwise too close to tell if one is within that margin. Signs are counted likewise. A percentage is null where the mean size is within the margin. Agreement between methods doesn't show that they're right.", "quantities": [{"quantity": "the free-energy barrier at 25 °C, in kJ/mol, as the largest rise from the separate reactants, their complex or an intermediate", "methods_and_checks": ["Each cluster is a free molecule, whose name gives the bond that breaks after a dash, or as atoms 1 and 2 of its SMILES, and one step's rate isn't a film's etch rate. The functionals' values are def2-TZVPD single points by PySCF 2.15.1, in SMD water unless another continuum is named, on B3LYP-D4's structures, which a learned potential proposed, and with B3LYP-D4's vibrations. Any CCSD(T) is Psi4 1.11's DLPNO, with MP2's correction to the basis limit and ωB97M-V's solvation. The separate reactants are the cluster alone, and the etchant with its waters, each at 1 mol/L but for water, which is pure. Every method's barrier is along the path whose top is the lowest found by ωB97M-V, though it may start from a minimum beside that path, and every method's highest free energy is on that same path, which needn't be the lowest by the other methods. These calculations missed their check against measurements. ωB97M-V's barriers are 13 kJ/mol (17%) off on average for molecules in water, and order 49 of 53 clearly different pairs rightly, but its differences are about as far off as the measured ones are large. Against films' etch rates it's 27 kJ/mol (30%) off for Si, Ge and their compounds, and 44 (54%) too low for metals' oxides. It orders only 24 of 35 clear pairs of films rightly, and wrongly makes nitride faster than silica in dilute HF, and Ge slower than Si in H₂O₂.", "In our oxidations by peroxides, ωB97M-V is on average 14 kJ/mol (about 12% of the barrier) above CCSD(T) at 100 highest saddles whose O–O is over 1.7 Å, by up to 49, but on average level with it at 292 shorter ones. So a barrier with a long O–O is probably too high, and its choice between two mechanisms with unlike O–O lengths is unreliable.", "The products' complex is the lowest oxidised form that was found, which may lie further steps beyond the last saddle."], "members": [{"member": "SiH₂(SiH₃)–H", "note": "Oxidation in one step. Its record lists a doubt.", "ωB97M-V": 141.8, "PBE0-D3(BJ)": 123.3, "LC-ωPBE-D3(BJ)": 159.8, "CCSD(T)": 139.6, "ωB97M-V in C-PCM": 152.7}, {"member": "SiH(SiH₃)(OH)–H", "note": "Oxidation in several steps.", "ωB97M-V": 98.2, "PBE0-D3(BJ)": 81.3, "r²SCAN-D4": 62.7, "LC-ωPBE-D3(BJ)": 114.3, "ωB97M-V in C-PCM": 106.0}, {"member": "Si(SiH₃)(OH)₂–H", "note": "Oxidation in several steps.", "ωB97M-V": 99.6, "PBE0-D3(BJ)": 78.8, "LC-ωPBE-D3(BJ)": 116.5, "ωB97M-V in C-PCM": 108.4}]}, {"quantity": "the path's highest free energy above the separate reactants at 25 °C, in kJ/mol", "methods_and_checks": ["Each cluster is a free molecule, whose name gives the bond that breaks after a dash, or as atoms 1 and 2 of its SMILES, and one step's rate isn't a film's etch rate. The functionals' values are def2-TZVPD single points by PySCF 2.15.1, in SMD water unless another continuum is named, on B3LYP-D4's structures, which a learned potential proposed, and with B3LYP-D4's vibrations. Any CCSD(T) is Psi4 1.11's DLPNO, with MP2's correction to the basis limit and ωB97M-V's solvation. The separate reactants are the cluster alone, and the etchant with its waters, each at 1 mol/L but for water, which is pure. Every method's barrier is along the path whose top is the lowest found by ωB97M-V, though it may start from a minimum beside that path, and every method's highest free energy is on that same path, which needn't be the lowest by the other methods. These calculations missed their check against measurements. ωB97M-V's barriers are 13 kJ/mol (17%) off on average for molecules in water, and order 49 of 53 clearly different pairs rightly, but its differences are about as far off as the measured ones are large. Against films' etch rates it's 27 kJ/mol (30%) off for Si, Ge and their compounds, and 44 (54%) too low for metals' oxides. It orders only 24 of 35 clear pairs of films rightly, and wrongly makes nitride faster than silica in dilute HF, and Ge slower than Si in H₂O₂.", "In our oxidations by peroxides, ωB97M-V is on average 14 kJ/mol (about 12% of the barrier) above CCSD(T) at 100 highest saddles whose O–O is over 1.7 Å, by up to 49, but on average level with it at 292 shorter ones. So a barrier with a long O–O is probably too high, and its choice between two mechanisms with unlike O–O lengths is unreliable.", "The products' complex is the lowest oxidised form that was found, which may lie further steps beyond the last saddle."], "members": [{"member": "SiH₂(SiH₃)–H", "ωB97M-V": 141.8, "PBE0-D3(BJ)": 123.3, "LC-ωPBE-D3(BJ)": 159.8, "CCSD(T)": 139.6, "ωB97M-V in C-PCM": 152.7}, {"member": "SiH(SiH₃)(OH)–H", "ωB97M-V": 98.2, "PBE0-D3(BJ)": 81.3, "r²SCAN-D4": 62.7, "LC-ωPBE-D3(BJ)": 114.3, "ωB97M-V in C-PCM": 106.0}, {"member": "Si(SiH₃)(OH)₂–H", "ωB97M-V": 99.6, "PBE0-D3(BJ)": 78.8, "LC-ωPBE-D3(BJ)": 116.5, "ωB97M-V in C-PCM": 108.4}]}, {"quantity": "the free energy of the whole reaction with the neutral reagent, between separate molecules with no explicit water at 25 °C, in kJ/mol", "methods_and_checks": ["Each cluster is a free molecule, whose name gives the bond that breaks after a dash, or as atoms 1 and 2 of its SMILES, and one step's rate isn't a film's etch rate. The functionals' values are def2-TZVPD single points by PySCF 2.15.1, in SMD water unless another continuum is named, on B3LYP-D4's structures, which a learned potential proposed, and with B3LYP-D4's vibrations. Any CCSD(T) is Psi4 1.11's DLPNO, with MP2's correction to the basis limit and ωB97M-V's solvation. The separate reactants are the cluster alone, and the etchant with its waters, each at 1 mol/L but for water, which is pure.", "Against eight measured equilibria, ωB97M-V's net reactions are 28 kJ/mol (109%) too favourable for the four in which HF replaces a borate's OH, and 6 (47%) off on average for the rest."], "members": [{"member": "SiH₂(SiH₃)–H", "ωB97M-V": -409.5, "PBE0-D3(BJ)": -400.2, "r²SCAN-D4": -394.8, "LC-ωPBE-D3(BJ)": -411.0, "CCSD(T)": -418.4, "ωB97M-V in C-PCM": -405.1}, {"member": "SiH(SiH₃)(OH)–H", "ωB97M-V": -439.3, "PBE0-D3(BJ)": -429.8, "r²SCAN-D4": -425.7, "LC-ωPBE-D3(BJ)": -440.6, "CCSD(T)": -448.0, "ωB97M-V in C-PCM": -434.9}, {"member": "Si(SiH₃)(OH)₂–H", "ωB97M-V": -452.0, "PBE0-D3(BJ)": -443.6, "r²SCAN-D4": -441.3, "LC-ωPBE-D3(BJ)": -453.2, "CCSD(T)": -460.6, "ωB97M-V in C-PCM": -447.5}], "agreement": {"margin": 4.0, "all methods": {"on_each_member's_sign": {"agree": 3, "disagree": 0}, "on_each_pair's_order": {"agree": 3, "disagree": 0}}, "PBE0-D3(BJ) against ωB97M-V": {"on_each_member's_sign": {"agree": 3, "disagree": 0}, "on_each_pair's_order": {"agree": 3, "disagree": 0}, "mean_difference": 9.07, "mean_absolute_difference_as_percent_of_the_mean_size": 2.1, "mean_absolute_difference_in_changes_between_members_as_percent_of_their_mean_size": 2.6}, "r²SCAN-D4 against ωB97M-V": {"on_each_member's_sign": {"agree": 3, "disagree": 0}, "on_each_pair's_order": {"agree": 3, "disagree": 0}, "mean_difference": 13.0, "mean_absolute_difference_as_percent_of_the_mean_size": 3.0, "mean_absolute_difference_in_changes_between_members_as_percent_of_their_mean_size": 9.4}, "LC-ωPBE-D3(BJ) against ωB97M-V": {"on_each_member's_sign": {"agree": 3, "disagree": 0}, "on_each_pair's_order": {"agree": 3, "disagree": 0}, "mean_difference": -1.33, "mean_absolute_difference_as_percent_of_the_mean_size": 0.3, "mean_absolute_difference_in_changes_between_members_as_percent_of_their_mean_size": 0.7}, "CCSD(T) against ωB97M-V": {"on_each_member's_sign": {"agree": 3, "disagree": 0}, "on_each_pair's_order": {"agree": 3, "disagree": 0}, "mean_difference": -8.73, "mean_absolute_difference_as_percent_of_the_mean_size": 2.0, "mean_absolute_difference_in_changes_between_members_as_percent_of_their_mean_size": 0.7}, "ωB97M-V in C-PCM against ωB97M-V": {"on_each_member's_sign": {"agree": 3, "disagree": 0}, "on_each_pair's_order": {"agree": 3, "disagree": 0}, "mean_difference": 4.43, "mean_absolute_difference_as_percent_of_the_mean_size": 1.0, "mean_absolute_difference_in_changes_between_members_as_percent_of_their_mean_size": 0.2}}}]}